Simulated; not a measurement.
{"formula": "Zr4CuGe", "space_group": "P4/mcc", "property": "plasma frequency and Fermi velocity", "method": {"name": "r²SCAN", "program": "The DFT code and BoltzTraP2 26.3.1", "known_error": "In our tests on 28 metals, its plasma frequencies missed the measured ones by 13% in the median and were mostly too high, most of all in the magnets Fe and FeSn, at 1.7 and 2.6 times the measured."}, "notes": ["BoltzTraP2 interpolated the bands from 3825 irreducible k-points. The sums over the Fermi surface are at 300 K, without spin–orbit coupling. The plasma frequency is Drude's, unscreened. All electrons are taken to have one mean free path λ, which isn't calculated. Correlations that make electrons heavier are left out."], "structure": {"cell": {"a": 6.624, "c": 5.382}, "sites": [["Zr", "8m", 0.1533, 0.3414, 0], ["Cu", "2a", 0, 0, 0.25], ["Ge", "2c", 0.5, 0.5, 0.25]], "relaxed_in": "r²SCAN", "starting_structure": "a calculated one from the Alexandria database"}, "values": {"plasma_frequency_eV": 2.96, "rms_fermi_velocity_1e5_m_per_s": 2.39, "resistivity_times_mean_free_path_1e-16_ohm_m2": 15.4, "lowest_plasma_frequency_eV": 2.5, "highest_plasma_frequency_eV": 3.71, "resistivity_times_mean_free_path_along_best_axis_1e-16_ohm_m2": 10.7, "resistivity_times_mean_free_path_along_worst_axis_1e-16_ohm_m2": 19.6}, "ground_state": {"method": "r²SCAN", "program": "dft", "energy_above_hull_meV_per_atom": 42, "magnetic_order": "none"}, "notes_on_the_results": {"notes": ["The plasma frequency is 2.50 eV in the ab plane and 3.71 along c, with a root mean square of 2.96. On their own k-mesh, these sums have 1.15 states per eV and atom at the Fermi level.", "The resistivity times λ is 19.6 × 10⁻¹⁶ Ω m² in the ab plane and 10.7 along c, with a harmonic mean of 15.4.", "The remaining notes are on the crystal's structure and ground state.", "Another structure of this formula, one from Alexandria in space group I422, lies 13 meV per atom below the crystal."]}, "run_times": {"this_property": ["r²SCAN single point with band energies (12 atoms, 180 k-points, bands at 42 k-points): 26 s on 4 vCPUs (Intel Xeon).", "r²SCAN single point with band energies, 14 runs (12 atoms, 180 k-points): from 11 s (bands at 100 k-points) to 44 s (bands at 956 k-points) on 16 vCPUs, summing to 5.8 min.", "BoltzTraP2, band interpolation and Boltzmann transport, 5 runs (12 atoms): from 2 s (8 bands, 42 irreducible k-points) to 13 s (9 bands, 1,440 irreducible k-points) on 4 vCPUs (AMD EPYC), summing to 23 s.", "BoltzTraP2, band interpolation and Boltzmann transport (12 atoms, 9 bands, 3,825 irreducible k-points): 1.7 min on 32 vCPUs (Intel Xeon).", "Together these used 2.5 vCPU-hours."]}}